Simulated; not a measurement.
{"formula": "AgZnIrF6", "space_group": "P-31c", "property": "electric field gradients and quadrupole couplings", "method": {"name": "r²SCAN", "program": "dft", "known_error": "These runs use's own PAW data, which differ from the ground state's."}, "notes": ["The gradients are for atoms at rest. Vzz is the tensor's principal value of largest size. A coupling is the size of eQVzz/h, for the isotope's tabulated quadrupole moment Q (Stone, IAEA, INDC(NDS)-0833, 2021).", "Spin–orbit coupling is left out, which can move the gradients at and beside Ir. In our tests it moved some heavy elements' by next to nothing, and Bi's in Bi₂Se₃ by over half.", "The remaining notes are on the crystal's structure and ground state.", "r²SCAN puts Cu's and Ag's filled d levels too high, so such a compound's gap is typically 1 to 2 eV too narrow, and can close.", "With spin–orbit coupling a gap in r²SCAN is usually too narrow, so it needn't be nearer the real one than the gap without."], "caution": "Some of these results are doubtful; see the notes after them.", "structure": {"cell": {"a": 5.398, "c": 10.194}, "sites": [["Ag", "2b", 0, 0, 0], ["Zn", "2c", "1/3", "2/3", 0.25], ["Ir", "2d", "2/3", "1/3", 0.25], ["F", "12i", 0.0036, 0.359, 0.6471]], "relaxed_in": "r²SCAN", "starting_structure": "a calculated one from the Alexandria database"}, "values": {"sites": {"Ag": {"Vzz_1e21_V_per_m2": -2.03, "asymmetry": 0.0}, "Zn": {"Vzz_1e21_V_per_m2": 2.81, "asymmetry": 0.0, "isotope": "67Zn", "quadrupole_coupling_size_MHz": 8.3, "highest_NQR_line_MHz": 2.49}, "Ir": {"Vzz_1e21_V_per_m2": -4.2, "asymmetry": 0.0, "Vzz_axis": "along c", "isotope": "191Ir", "quadrupole_coupling_size_MHz": 82.8, "highest_NQR_line_MHz": 41.4}, "F": {"Vzz_1e21_V_per_m2": 12.9, "asymmetry": 0.83}}}, "ground_state": {"method": "r²SCAN", "program": "dft", "energy_above_hull_meV_per_atom": 48, "magnetic_order": "none"}, "notes_on_the_results": {"notes": ["By Löwdin's projections in the DFT code, Ir's d orbitals hold 7.15 electrons, and dxy + dx²−y² − (dxz + dyz)/2 − dz² is −0.19, with z along the axis of Vzz. These counts move charge from anions to cations, so they compare only between sites with like neighbours, and to about 0.03 electron. A positive imbalance makes Vzz more positive, but uneven p orbitals, which aren't counted, often outweigh it.", "The gradient at Ir is less sure than the known error says.", "Where the asymmetry is near 1, Vzz's sign and axis say little."]}, "run_times": {"this_property": ["r²SCAN single point with electric field gradients (18 atoms, 196 k-points): 25 s on 4 vCPUs (Intel Xeon).", "r²SCAN single point (18 atoms, 196 k-points): 21 s on 4 vCPUs (AMD EPYC).", "Together these used 3.1 vCPU-minutes."]}}